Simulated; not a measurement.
{"formula": "C13H11ClCuN3", "space_group": "Cmc2_1", "property": "spin–orbit splittings at the band edges", "method": {"name": "r²SCAN with spin–orbit coupling", "program": "dft", "known_error": "In our tests on 11 semiconductors with no atom heavier than tellurium, r²SCAN's split-off energies were typically 5% under the measured ones (in Carrier and Wei, arXiv:cond-mat/0403409), while its gaps are usually too narrow, and its spin splittings have had only one test against measurement (Sakano et al., arXiv:1205.3005)."}, "notes": ["The bands, and so the gap, were made self-consistent with spin–orbit coupling, with no atom moved.", "Coordinates of k are in the reciprocal axes of the conventional cell.", "The remaining notes are on the crystal's structure and ground state.", "r²SCAN binds monovalent Cu in halides too weakly against divalent Cu and the metal, by 0.3 to 0.5 eV for each Cu atom in our tests against measurement. So it makes the real CuCl, CuBr and CuI unstable, and halides with less Cu too stable.", "r²SCAN+rVV10 puts Cu's and Ag's filled d levels too high, so such a compound's gap is typically 0.6 to 1.1 eV too narrow, and can close."], "structure": {"cell": {"a": 13.833, "b": 11.519, "c": 7.121}, "sites": [["Cu", "4a", 0, 0.1105, 0.0022], ["C", "4a", 0, 0.4906, 0.2332], ["C", "8b", 0.0852, 0.3202, 0.1176], ["C", "8b", 0.0874, 0.4351, 0.196], ["C", "8b", 0.1724, 0.263, 0.0785], ["C", "8b", 0.1789, 0.4867, 0.2321], ["C", "8b", 0.2371, 0.0699, 0.6915], ["C", "8b", 0.2392, 0.1837, 0.6115], ["N", "4a", 0, 0.2661, 0.0797], ["N", "8b", 0.1537, 0.2384, 0.5751], ["H", "4a", 0, 0.4219, 0.7903], ["H", "8b", 0.0964, 0.1861, 0.5489], ["H", "8b", 0.157, 0.3093, 0.4917], ["H", "8b", 0.1699, 0.1766, 0.0172], ["H", "8b", 0.1676, 0.0297, 0.7197], ["H", "8b", 0.1805, 0.4268, 0.7925], ["Cl", "4a", 0, 0.054, 0.3749]], "relaxed_in": "r²SCAN+rVV10", "starting_structure": "a measured one from the Crystallography Open Database"}, "values": {"r²SCAN_gap_without_the_coupling_eV": 1.49, "r²SCAN_gap_with_the_coupling_eV": 1.47, "valence_top_at": "near k = (0, 0.67, 0)", "conduction_bottom_at": "near k = (0.5, 0.08, 0)", "valence_spin_splitting_meV": 11, "valence_spin_splitting_coefficient_α_eV_Å": "under 0.05", "conduction_spin_splitting_meV": 0}, "ground_state": {"method": "r²SCAN+rVV10", "program": "dft", "energy_above_hull_meV_per_atom": 166, "magnetic_order": "none"}, "notes_on_the_results": {"notes": ["Without the coupling, neither edge is a threefold level that lies clear of the other bands, so no split-off energy is given.", "Spins at the valence edge: the band's two branches lie 11 meV apart. The edge lies 0.182 Å⁻¹ from the zone-boundary point k = (1, 0, 0), where time reversal makes them meet, and 5.6 meV higher than the band there. Near that point they have no splitting that is linear in k, or one with a coefficient under 0.05 eV Å. The fit gives about 0.031, which is too small to be resolved here.", "Spins at the conduction edge: the band's two branches lie within 1 meV of each other. The edge is a valley away from the k-points at which time reversal makes them meet, so it has no linear coefficient.", "The remaining notes are on the crystal's structure and ground state.", "Its volume ends 5% smaller than in the measured structure from which it began. The calculation leaves out thermal and zero-point expansion."]}, "run_times": {"this_property": ["r²SCAN single point (58 atoms, 16 k-points): 22 s on 4 vCPUs (AMD EPYC).", "r²SCAN single point (58 atoms, 64 k-points): 21 s on 16 vCPUs (AMD EPYC).", "r²SCAN single point with band energies, 2 runs (58 atoms, 16 k-points): 21 s (bands at 23 k-points) and 37 s (bands at 47 k-points) on 16 vCPUs (AMD EPYC).", "r²SCAN+SOC single point with band energies (58 atoms, 16 k-points, with a search for the band edges over many further k-points): 1.9 min on 16 vCPUs (AMD EPYC).", "Together these used 54 vCPU-minutes."]}}